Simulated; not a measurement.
{"material": "amorphous Si₁₅Se₈₅", "nominal_atomic_percent": {"Se": 85.0, "Si": 15.0}, "how_its_cells_were_made": "A learned potential (a NEP) cooled 6 melts of about 100 atoms (starting temperature 1200 K) at 0.7 K/ps, under 0.3 GPa, and another, PET-MAD, annealed them. VASP, in r²SCAN+rVV10 without spin, then relaxed each glass's atoms and volume at 0 K. The melts were cooled under a load, which was chosen to bring six trial glasses near their measured densities. So fast a quench leaves more disorder than a real glass has, and the composition may really crystallise or unmix.", "cell": "Number 4 of 6. One cell's values scatter about the glass's.", "atoms_in_the_cell": {"Se": 85, "Si": 15}, "structure": {"method": "A learned potential's quench, last relaxed in r²SCAN+rVV10 by our DFT code.", "cubic_cell_side_angstrom": 14.7, "positions_angstrom": {"Se": [[3.76, 1.14, 0.57], [10.54, 2.21, 7.08], [7.87, 5.02, 13.0], [12.5, 10.15, 4.87], [1.79, 6.43, 3.28], [9.01, 5.6, 9.36], [1.88, 9.24, 11.83], [6.45, 7.04, 1.08], [13.41, 10.79, 13.13], [8.09, 2.97, 14.01], [11.05, 8.31, 11.05], [0.26, 0.67, 12.31], [2.26, 3.81, 6.77], [9.93, 14.58, 2.23], [2.32, 3.44, 10.76], [4.36, 2.96, 7.5], [3.56, 13.77, 12.67], [2.13, 12.69, 14.27], [3.21, 7.43, 6.54], [6.96, 0.81, 7.35], [14.21, 9.33, 11.53], [13.99, 5.45, 1.28], [11.66, 0.1, 6.79], [8.83, 9.85, 0.89], [5.24, 1.56, 3.92], [13.75, 2.35, 9.03], [13.98, 3.95, 4.77], [11.46, 7.72, 2.95], [2.45, 7.98, 1.65], [5.55, 4.97, 12.4], [6.71, 7.05, 6.74], [10.51, 3.29, 10.81], [9.99, 12.71, 3.58], [3.51, 2.39, 2.54], [3.86, 11.65, 7.5], [6.08, 11.01, 11.58], [5.41, 1.41, 10.66], [7.51, 3.79, 5.21], [4.79, 7.6, 9.84], [3.49, 6.57, 0.09], [13.62, 4.21, 12.35], [2.07, 0.35, 9.08], [11.84, 11.35, 6.77], [5.34, 5.32, 10.11], [6.68, 3.53, 1.2], [10.07, 11.85, 11.3], [12.36, 1.47, 0.13], [12.61, 0.51, 4.72], [0.54, 9.79, 7.84], [11.03, 3.97, 2.41], [4.08, 12.16, 11.07], [1.71, 5.88, 13.44], [13.23, 11.77, 3.23], [8.32, 9.66, 4.6], [14.54, 10.31, 1.97], [6.58, 8.51, 8.59], [4.12, 13.42, 5.94], [14.03, 1.64, 1.83], [1.63, 13.83, 3.08], [5.08, 10.34, 0.2], [10.59, 6.67, 14.44], [3.73, 6.31, 4.63], [2.39, 10.42, 4.46], [14.61, 1.71, 5.14], [8.14, 6.63, 2.68], [8.68, 1.93, 4.22], [7.76, 0.02, 1.23], [12.85, 5.85, 9.07], [8.89, 1.66, 8.57], [1.87, 5.8, 7.8], [13.45, 12.72, 9.75], [0.51, 13.03, 6.49], [8.25, 11.26, 6.27], [9.49, 5.13, 5.45], [10.43, 8.02, 7.27], [11.11, 12.98, 9.52], [2.08, 6.98, 11.39], [5.36, 9.16, 12.83], [6.13, 9.66, 3.68], [6.05, 14.37, 9.15], [13.03, 9.46, 0.36], [11.32, 1.27, 11.77], [4.81, 12.63, 2.36], [9.23, 9.81, 10.61], [8.39, 13.39, 5.23]], "Si": [[1.83, 11.18, 6.57], [13.89, 11.67, 7.75], [13.3, 3.68, 2.59], [6.66, 9.28, 1.47], [8.83, 6.39, 7.21], [13.22, 2.01, 12.83], [10.84, 6.95, 9.25], [3.25, 12.49, 4.01], [12.66, 3.92, 10.28], [11.79, 5.93, 1.53], [0.82, 1.75, 10.36], [9.68, 7.83, 1.51], [3.56, 2.05, 9.45], [3.08, 13.77, 1.34], [7.1, 1.78, 2.56]]}}, "density": {"method": "The volume that VASP's r²SCAN+rVV10 gave after the learned potential's quench.", "known_error": "It was about 4% under the measured density in 32 chalcogenide glasses and films.", "g_per_cm3": 3.73}, "thermal_conductivity": {"method": "Calculated by the harmonic theory of Allen and Feldman, in r²SCAN+rVV10 without spin, by our plane-wave PAW DFT code. That relaxed the cell's atoms again at its volume, to 0.003 eV/Å, and found its force constants by perturbation theory, at 300 eV and Γ. They were interpolated to 4×4×4 wavevectors, with the long-ranged forces of the Born charges. A mode's diffusivity sums its couplings to the others by the heat flux, and we gave that sum's delta function a Gaussian's standard deviation of 0.39 meV, which is four spacings of the lower half of the modes. The modes have Bose–Einstein statistics, and the structure is frozen at every temperature. Anharmonicity, the long free paths of sound waves, any electrons' heat and a film's interfaces are left out.", "known_error": "It usually reads low, and it failed its check on changes. For about 35 chalcogenide glasses and films at room temperature, it gave a median of about 0.75 of the measured value, and 0.6 to 1.15 for eight in ten. Most bulk selenides read about 0.7, as did Ge₂Sb₂Te₅, the best-measured film, while one laboratory's films and two Te-rich glasses mostly read high. It followed the changes among bulk Ge–Ga–Se glasses, but among like tellurides it did worse than assuming none. Other temperatures are unchecked, and many such glasses soften or crystallise below 600 K.", "at_300_k_w_per_m_k": 0.114, "along_x_y_and_z_at_300_k_w_per_m_k": [0.114, 0.102, 0.126], "by_temperature_w_per_m_k": {"100 K": 0.104, "150 K": 0.109, "200 K": 0.112, "250 K": 0.113, "300 K": 0.114, "400 K": 0.115, "500 K": 0.115, "600 K": 0.115}}, "dielectric_response": {"method": "Perturbation theory in r²SCAN+rVV10 by our DFT code, on one shifted k-point, with the ions' part from the harmonic modes at Γ. One soft mode can dominate that part in a cell.", "known_error": "These weren't checked against measurements, and defect levels in a quenched cell's gap can inflate them. In 99 chalcogenide cells the electronic constant was a median 6% above that of a method in VASP, and the static one 9%.", "electronic_dielectric_constant": 5.63, "static_dielectric_constant": 6.77, "mean_born_charges_e": {"Se": -0.39, "Si": 2.19}}, "run_times": ["r²SCAN+rVV10 relaxation, perturbation theory with a field and Allen–Feldman sums in our DFT code (100 atoms): 937 s on 16 vCPUs (AMD EPYC)."]}